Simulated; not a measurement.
{"formula": "Co8Ir", "space_group": "I4/mmm", "property": "optical response and colour of a metal", "method": {"name": "r²SCAN", "program": "dft", "known_error": "In our tests on 21 metals, its reflectance near 633 nm missed the measured one by 4 percentage points in the median, but by 19 to 28 in copper, TiN and AuAl₂, and in an earlier test by 38 in VN."}, "notes": ["The spectrum is that of independent particles, without local fields or spin–orbit coupling. The free electrons' damping isn't calculated, but taken as 0.1 eV. The transitions between bands are smeared by 0.1 eV, and their lifetimes, which would smooth peaks and dips, are left out.", "A reflectance is a flat surface's at normal incidence, and the colour is that of its mirror reflection in daylight. They and ε are means over polarisations. The film is free-standing and has that mean ε, and the sunlight is AM1.5G. The sphere is far smaller than the wavelength, and a value for a range is a mean over photon energy. The dip is the lowest clear local minimum from 390 to 750 nm, and its place is only rough.", "These are the figures of the magnetic order that is given, and can change much with that order. The plasma energy and colour can be far off if the moments are false.", "The lowest plasmon is taken as the first energy at which ε₁ rises through zero with an ε₂ under 2, or under 5 if that zero is sharp.", "The remaining notes are on the crystal's structure and ground state.", "The magnetic orders were compared without spin–orbit coupling, which is strong on Ir, and can change which is lowest.", "r²SCAN can give a metal moments that are too large, or that the real one lacks, and can choose the wrong order."], "values": {"unscreened_plasma_energy_of_free_electrons_eV": 6.43, "least_unscreened_plasma_energy_over_polarisations_eV": 6.37, "polarisation_of_plasmon_and_onset": "none, as they are those of the mean ε", "lowest_plasmon_eV": null, "interband_onset_eV": null, "reflectance_percent": {"450 nm": 57, "550 nm": 64, "633 nm": 64, "650 nm": 65}, "permittivity_at_633_nm": {"ε1": -8.6, "ε2": 24}, "dip_in_reflectance": {"wavelength_nm": 410, "reflectance_percent": 57}, "interband_ε2": {"0.5 eV": 57, "0.75 eV": 50, "1 eV": 36, "1.25 eV": 31, "1.5 eV": 28, "2 eV": 23, "3 eV": 17, "5 eV": 5.4}, "plasmonic_quality_−ε1/ε2_at_633_nm": 0.37, "colour_CIELAB": {"L*": 83, "a*": -2, "b*": 5, "C*": 5}, "sunlight_absorbed_by_an_opaque_piece_percent": 31, "daylight_through_a_10_nm_film_percent": 19, "width_of_hyperbolic_range_eV": 0.0, "absorption_of_a_small_sphere_in_water_um2_per_um3": {"400 to 700 nm": 13, "700 to 1350 nm": 3.9}, "mean_interband_ε2_from_800_to_2500_nm": 39}, "structure": {"cell": {"a": 7.567, "c": 3.575}, "sites": [["Co", "8h", 0.3299, 0.3299, 0], ["Co", "8i", 0.3372, 0, 0], ["Ir", "2a", 0, 0, 0]], "relaxed_in": "r²SCAN", "starting_structure": "a calculated one from the Alexandria database"}, "ground_state": {"method": "r²SCAN", "program": "dft", "energy_above_hull_meV_per_atom": null, "magnetic_order": "ferromagnetic"}, "notes_on_the_results": {"notes": ["The DFT code found the electrons' ground state again for the spectrum, with its own PAW datasets, at the structure that an earlier build had relaxed. The spectrum's ε₁ includes, at each photon energy, the part from the empty bands above those that are summed, and from the atoms' cores where their datasets allow that.", "The free electrons' plasma energy is 6.43 eV (6.5 across c and 6.4 along c). The mean ε₁ first rises through zero at 10.67 eV, but with an ε₂ of 2.3 that is too damped to count as a plasmon. With such a loss a zero counts only if its width is under a fifth of its energy, and this one's width is more than that energy. The mean ε has no plasmon up to 24 eV.", "The mean ε₂ of the transitions between bands is already over 1 at 0.3 eV, the lowest energy that is looked at, so no onset is given.", "At 633 nm, depending on the polarisation, it reflects 63% across c and 66% along c, a contrast of 3 points.", "The absorption of a small sphere of it in water has no strong, clear peak between 0.5 and 5 eV, but rises to 99 μm² per μm³ by 5 eV. The sphere's plasmon needs ε₁ near −3.5 and a small ε₂."]}, "run_times": {"this_property": ["r²SCAN single point with independent-particle optics (9 atoms, 1,029 k-points, 79 empty bands, k·p interpolation between the k-points, spin-polarised): 70 s on 16 vCPUs (Intel Xeon)."]}}